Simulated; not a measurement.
{"formula": "SrTiRuO6", "space_group": "P2", "property": "lattice thermal conductivity", "of": {"temperature_K": 300}, "method": {"name": "harmonic phonons by finite displacements in r²SCAN", "program": "Our DFT code for the forces and phonopy 4.13 for the interpolation, with our own scripts for the force constants and sums", "known_error": "In our tests of r²SCAN, 11 of 136 crystals with a measured structure had an imaginary mode, and in 7 crystals whose lowest mode was at 20i to 73i cm⁻¹, VASP's lay within 9 cm⁻¹ of it."}, "notes": ["The electrons are smeared by 0.15 eV, which weakens any anomaly that comes from the Fermi surface.", "The k-points can move a metal's low modes far: in our tests a denser mesh raised one by half in one metal, and made a large imaginary one real in another.", "The spectrum is that of this magnetic state, and weak moments that the real metal lacks could hide an instability.", "Wavevectors q are in the reciprocal axes of the conventional cell.", "The remaining notes are on the crystal's structure and ground state.", "Without a U, r²SCAN can turn an insulating oxide or halide with moments into a metal.", "r²SCAN can give a metal moments that are too large, or that the real one lacks, and can choose the wrong order."], "caution": "Some of these results are doubtful; see the notes after them.", "values": {"conductivity_W_per_m_K": null}, "structure": {"cell": {"a": 5.117, "b": 8.967, "c": 5.34, "beta": 90.66}, "sites": [["Sr", "1a", 0, 0, 0], ["Sr", "1c", 0.5, 0.4799, 0], ["Ti", "1b", 0, 0.3413, 0.5], ["Ti", "1d", 0.5, 0.8119, 0.5], ["Ru", "1b", 0, 0.6648, 0.5], ["Ru", "1d", 0.5, 0.1499, 0.5], ["O", "2e", 0.1265, 0.4976, 0.3009], ["O", "2e", 0.1769, 0.8094, 0.3031], ["O", "2e", 0.2158, 0.1872, 0.2936], ["O", "2e", 0.2998, 0.2917, 0.704], ["O", "2e", 0.3159, 0.6785, 0.7043], ["O", "2e", 0.3799, 0.994, 0.6981]], "relaxed_in": "r²SCAN", "starting_structure": "a calculated one from the Alexandria database"}, "ground_state": {"method": "r²SCAN", "program": "our DFT code", "energy_above_hull_meV_per_atom": 72, "magnetic_order": "ferromagnetic", "kind_of_order_is_decided_in_this_method": false}, "notes_on_the_results": {"notes": ["No conductivity was calculated, since the Boltzmann equation needs every phonon to be real.", "The imaginary modes weren't calculated again with more k-points, although too few can make one where the bands are steep.", "There are imaginary modes at 7 of the 8 wavevectors that were calculated. The lowest calculated mode is 136i cm⁻¹ at q = (1/2, 0, 1/2). It has 56% of its kinetic energy on Ti, 30% on O and 13% on Ru. Ti moves furthest. So in r²SCAN the crystal would distort at 0 K, but that functional can invent such a mode in a magnetic metal. In our test it gave a stable ferromagnet (hcp Co) a mode of about 250i cm⁻¹ in two codes, where PBEsol has a real one at 266 cm⁻¹.", "The remaining notes are on the crystal's structure and ground state.", "The crystal's relaxation began in space group P312 with 9 atoms in the primitive cell, and didn't keep that symmetry.", "The magnetic order is undecided, since the lowest states are too close to rank with confidence.", "The ground state leaves out spin–orbit coupling, which is strong on Ru, and can change or remove the moments, and with them the order and any gap."]}, "run_times": {"this_property": ["Our DFT code, r²SCAN single point, 255 runs (spin-polarised): from 27 s (18 atoms, 192 k-points) to 4.8 min (36 atoms, 96 k-points) on 16 vCPUs, summing to 6.1 h.", "phonopy, phonon spectrum and thermal properties from given force constants (18 atoms): 2 s on 4 vCPUs (AMD EPYC).", "phonopy, phonon density of states from given force constants (18 atoms): 2 s on 4 vCPUs (AMD EPYC).", "Together these used 98 vCPU-hours."]}}